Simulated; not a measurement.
{"formula": "CaNi4P3", "space_group": "P4/mmm", "property": "electric field gradients and quadrupole couplings", "method": {"name": "r²SCAN", "program": "our DFT code", "known_error": "In our tests on 74 crystals, 83 quadrupole couplings of various elements lay typically 10% from the measured ones, and within 25% four times in five, though small ones can be far off."}, "notes": ["The gradients are for atoms at rest. Vzz is the tensor's principal value of largest size. A coupling is the size of eQVzz/h, for the isotope's tabulated quadrupole moment Q (Stone, IAEA, INDC(NDS)-0833, 2021). A site's number counts its element's sites in the structure's order.", "The gradient at Ni is less sure than the known error says. In our repeats of gradients over 0.3 × 10²¹ V/m² that passed our other checks, our DFT code's and VASP's sizes differed by over a quarter at 17 of 48 sites of Ni and 12 of 44 of Ir, against 4% of all others."], "caution": "Some of these results are doubtful; see the notes after them.", "values": {"sites": {"Ca": {"Vzz_1e21_V_per_m2": -0.33, "asymmetry": 0.0, "Vzz_axis": "along c", "isotope": "43Ca", "quadrupole_coupling_size_MHz": 0.325, "highest_NQR_line_MHz": 0.07}, "Ni": {"Vzz_1e21_V_per_m2": -2.58, "asymmetry": 0.83, "isotope": "61Ni", "quadrupole_coupling_size_MHz": 10.1, "highest_NQR_line_MHz": 5.6}, "P1": {"Vzz_1e21_V_per_m2": 1.94, "asymmetry": 0.0}, "P2": {"Vzz_1e21_V_per_m2": 6.32, "asymmetry": 0.0}}}, "structure": {"cell": {"a": 3.822, "c": 7.208}, "sites": [["Ca", "1a", 0, 0, 0], ["Ni", "4i", 0, 0.5, 0.3244], ["P", "1b", 0, 0, 0.5], ["P", "2h", 0.5, 0.5, 0.1614]], "relaxed_in": "r²SCAN", "starting_structure": "a calculated one from the Alexandria database"}, "ground_state": {"method": "r²SCAN", "program": "our DFT code", "energy_above_hull_meV_per_atom": 26, "magnetic_order": "none"}, "notes_on_the_results": {"notes": ["At Ni, P1 and P2, a coarser mesh of k-points may change the gradient by up to a quarter, or by 0.04 × 10²¹ V/m² where it is small.", "Where the asymmetry is near 1, Vzz's sign and axis say little."]}, "run_times": {"this_property": ["Our DFT code, r²SCAN single point with electric field gradients (8 atoms, 3,600 k-points): 13 s on 16 vCPUs (AMD EPYC).", "Our DFT code, r²SCAN single point with electric field gradients (8 atoms, 1,728 k-points): 22 s on 4 vCPUs (AMD EPYC).", "Together these used 4.9 vCPU-minutes."]}}